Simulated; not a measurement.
{"formula": "CrNi9Al2", "space_group": "P4/mmm", "property": "plasma frequency and Fermi velocity", "method": {"name": "r²SCAN", "program": "The DFT code and BoltzTraP2 26.3.1", "known_error": "In our tests on 28 metals, its plasma frequencies missed the measured ones by 13% in the median and were mostly too high, most of all in the magnets Fe and FeSn, at 1.7 and 2.6 times the measured."}, "notes": ["BoltzTraP2 interpolated the bands from 371 irreducible k-points. The sums over the Fermi surface are at 300 K, without spin–orbit coupling. The plasma frequency is Drude's, unscreened. All electrons are taken to have one mean free path λ, which isn't calculated. Correlations that make electrons heavier are left out.", "These are the figures of the magnetic order that is given, and can change much with that order.", "The remaining notes are on the crystal's structure and ground state.", "r²SCAN puts the magnetic metals Cr, Fe and Co too low in energy beside many of their compounds, so one that has been made can seem unstable, most of all where that element is among its competing phases.", "r²SCAN can give a metal moments that are too large, or that the real one lacks, and can choose the wrong order."], "values": {"plasma_frequency_eV": 2.67, "rms_fermi_velocity_1e5_m_per_s": 2.0, "resistivity_times_mean_free_path_1e-16_ohm_m2": 18.0, "lowest_plasma_frequency_eV": 2.07, "highest_plasma_frequency_eV": 2.93, "resistivity_times_mean_free_path_along_best_axis_1e-16_ohm_m2": 14.6, "resistivity_times_mean_free_path_along_worst_axis_1e-16_ohm_m2": 33.8, "spin_polarisation_of_current_percent": -12}, "structure": {"cell": {"a": 3.523, "c": 10.562}, "sites": [["Cr", "1a", 0, 0, 0], ["Ni", "1c", 0.5, 0.5, 0], ["Ni", "2e", 0, 0.5, 0.5], ["Ni", "2h", 0.5, 0.5, 0.3333], ["Ni", "4i", 0, 0.5, 0.1654], ["Al", "2g", 0, 0, 0.3346]], "relaxed_in": "r²SCAN", "starting_structure": "a calculated one, made by putting other elements into a structure from the Materials Project or the Crystallography Open Database and relaxing it with the learned potential PET-OMat"}, "ground_state": {"method": "r²SCAN", "program": "dft", "energy_above_hull_meV_per_atom": 4, "magnetic_order": "ferrimagnetic"}, "notes_on_the_results": {"notes": ["The plasma frequency is 2.93 eV in the ab plane and 2.07 along c, with a root mean square of 2.67.", "The resistivity times λ is 14.6 × 10⁻¹⁶ Ω m² in the ab plane and 33.8 along c, with a harmonic mean of 18.0.", "The mean plasma frequency is 1.77 eV for the majority spin and 2.00 eV for the minority spin, which add in squares. In these sums the two spins have 0.68 and 0.07 states per eV and atom, with root-mean-square velocities of 1.39 and 4.93 × 10⁵ m/s. With one relaxation time, the current's spin polarisation is 12%, in favour of the minority spin."]}, "run_times": {"this_property": ["r²SCAN single point with band energies, 5 runs (12 atoms, 726 k-points, spin-polarised): from 21 s (bands at 72 k-points) to 46 s (bands at 320 k-points) on 16 vCPUs, summing to 2.7 min.", "BoltzTraP2, band interpolation and Boltzmann transport, 3 runs (12 atoms): from 9 s (24 bands, 72 irreducible k-points) to 11 s (26 bands, 371 irreducible k-points) on 4 vCPUs (AMD EPYC), summing to 29 s.", "Together these used 45 vCPU-minutes."]}}